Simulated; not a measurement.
{"series": "Competing phases: rutile TiO₂ with 1 Ga for Ti in 8 formula units, made neutral, in the lowest arrangement found, stress-free", "what_changes": "what makes it neutral", "about": "These values are gathered from the members' own records, and the series may have further members that aren't given here. A pair of members is compared in the methods that have both. The methods disagree on it if two put it in opposite orders, each by more than any stated margin, and it's otherwise too close to tell if one is within that margin. Signs are counted likewise. A percentage is null where the mean size is within the margin. Agreement between methods doesn't show that they're right.", "quantities": [{"quantity": "the anatase phase's energy over the rutile one's, in meV per formula unit", "methods_and_checks": ["DFT in VASP at 0 K, in small ordered cells, from structures that the learned potential PET-MAD proposed. Each functional has its own relaxations, but for HSE06, which is on the r²SCAN+rVV10 structures. Of the checks against measurements that bear on such cells, r²SCAN+rVV10 passed none and missed 1, as the members' records say. A doped cell is one arrangement in one shape of cell, either of which can decide the sign of a change. Every method here puts undoped anatase, brookite and α-PbO₂-type TiO₂ below rutile, though all three are measured to lie above it."], "members": [{"member": "1 Cl for O", "note": "The anatase cell ends in another form in the LDA than in r²SCAN+rVV10 and PBEsol, so their values are for different structures, in which some distances differ by about 2.0 Å or more, even at one volume. The functionals end in different forms of the anatase cell, whose framework's bonds number 44 in r²SCAN+rVV10, 44 in PBEsol and 48 in the LDA.", "r²SCAN+rVV10": 59.2, "PBEsol": -1.4, "LDA": 32.2, "HSE06": -41.6}, {"member": "1 P for Ti", "r²SCAN+rVV10": -5.4, "PBEsol": -40.8, "LDA": 22.0, "HSE06": -111.8}, {"member": "1 Sb for Ti", "r²SCAN+rVV10": 71.8, "PBEsol": 5.9, "LDA": 37.4, "HSE06": -15.3}, {"member": "1 Ta for Ti", "note": "As the cell repeats, its added Ga and Ta atoms form endless rows of sites under 4.7 Å apart.", "r²SCAN+rVV10": 11.1, "PBEsol": -48.8, "LDA": -20.7, "HSE06": -79.0}, {"member": "1 V for Ti", "r²SCAN+rVV10": 37.1, "PBEsol": -19.0, "LDA": 2.5, "HSE06": -39.5}, {"member": "1 interstitial H", "r²SCAN+rVV10": 36.1, "PBEsol": -18.8, "LDA": 8.4, "HSE06": -42.9}, {"member": "1 interstitial Li", "note": "As the cell repeats, its added Ga and Li atoms form endless rows of sites under 4.7 Å apart.", "r²SCAN+rVV10": -33.9, "PBEsol": -83.4, "LDA": -56.8, "HSE06": -117.4}], "agreement": {"margin": 1.5, "all methods": {"on_each_member's_sign": {"agree": 1, "disagree": 6}, "on_each_pair's_order": {"agree": 15, "disagree": 5, "too_close_to_tell": 1}}, "PBEsol against r²SCAN+rVV10": {"on_each_member's_sign": {"agree": 3, "disagree": 3, "too_close_to_tell": 1}, "on_each_pair's_order": {"agree": 19, "disagree": 1, "too_close_to_tell": 1}, "mean_difference": -54.6, "mean_absolute_difference_as_percent_of_the_mean_size": 150.2, "mean_absolute_difference_in_changes_between_members_as_percent_of_their_mean_size": 25.1}, "LDA against r²SCAN+rVV10": {"on_each_member's_sign": {"agree": 5, "disagree": 2}, "on_each_pair's_order": {"agree": 17, "disagree": 3, "too_close_to_tell": 1}, "mean_difference": -21.6, "mean_absolute_difference_as_percent_of_the_mean_size": 80.8, "mean_absolute_difference_in_changes_between_members_as_percent_of_their_mean_size": 45.3}, "HSE06 against r²SCAN+rVV10": {"on_each_member's_sign": {"agree": 2, "disagree": 5}, "on_each_pair's_order": {"agree": 18, "disagree": 1, "too_close_to_tell": 2}, "mean_difference": -89.1, "mean_absolute_difference_as_percent_of_the_mean_size": 244.9, "mean_absolute_difference_in_changes_between_members_as_percent_of_their_mean_size": 29.6}}}, {"quantity": "the α-PbO₂-type phase's energy over the rutile one's, in meV per formula unit", "methods_and_checks": ["DFT in VASP at 0 K, in small ordered cells, from structures that the learned potential PET-MAD proposed. Each functional has its own relaxations, but for HSE06, which is on the r²SCAN+rVV10 structures. Of the checks against measurements that bear on such cells, r²SCAN+rVV10 passed none and missed 1, as the members' records say. A doped cell is one arrangement in one shape of cell, either of which can decide the sign of a change. Every method here puts undoped anatase, brookite and α-PbO₂-type TiO₂ below rutile, though all three are measured to lie above it."], "members": [{"member": "1 Cl for O", "r²SCAN+rVV10": 5.7, "PBEsol": 10.7, "LDA": 0.2, "HSE06": 32.0}, {"member": "1 P for Ti", "note": "The α-PbO₂-type cell ends in another form in r²SCAN+rVV10 than in PBEsol and the LDA, so their values are for different structures, in which some distances differ by about 1.3 Å or more, even at one volume. The α-PbO₂-type cell is partly rebuilt, since in r²SCAN+rVV10 its framework has 1 bond that the ideal phase lacks. ", "r²SCAN+rVV10": -24.0, "PBEsol": -2.5, "LDA": -22.7, "HSE06": -25.0}, {"member": "1 Sb for Ti", "r²SCAN+rVV10": -15.6, "PBEsol": -12.7, "LDA": -22.1, "HSE06": 5.3}, {"member": "1 Ta for Ti", "note": "As the cell repeats, its added Ga and Ta atoms form endless rows of sites under 4.7 Å apart.", "r²SCAN+rVV10": -31.5, "PBEsol": -27.1, "LDA": -35.6, "HSE06": -11.6}, {"member": "1 V for Ti", "r²SCAN+rVV10": -35.8, "PBEsol": -28.5, "LDA": -42.0, "HSE06": -9.5}], "agreement": {"margin": 1.5, "all methods": {"on_each_member's_sign": {"agree": 3, "disagree": 1, "too_close_to_tell": 1}, "on_each_pair's_order": {"agree": 6, "disagree": 4}}, "PBEsol against r²SCAN+rVV10": {"on_each_member's_sign": {"agree": 5, "disagree": 0}, "on_each_pair's_order": {"agree": 8, "disagree": 1, "too_close_to_tell": 1}, "mean_difference": 8.22, "mean_absolute_difference_as_percent_of_the_mean_size": 36.5, "mean_absolute_difference_in_changes_between_members_as_percent_of_their_mean_size": 40.5}, "LDA against r²SCAN+rVV10": {"on_each_member's_sign": {"agree": 4, "disagree": 0, "too_close_to_tell": 1}, "on_each_pair's_order": {"agree": 9, "disagree": 0, "too_close_to_tell": 1}, "mean_difference": -4.2, "mean_absolute_difference_as_percent_of_the_mean_size": 21.0, "mean_absolute_difference_in_changes_between_members_as_percent_of_their_mean_size": 17.9}, "HSE06 against r²SCAN+rVV10": {"on_each_member's_sign": {"agree": 4, "disagree": 1}, "on_each_pair's_order": {"agree": 7, "disagree": 3}, "mean_difference": 18.5, "mean_absolute_difference_as_percent_of_the_mean_size": 83.8, "mean_absolute_difference_in_changes_between_members_as_percent_of_their_mean_size": 61.7}}}]}